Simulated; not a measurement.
{"formula": "CeHO", "space_group": "R-3m", "property": "effective masses", "method": {"name": "r²SCAN without spin–orbit coupling or phonons, as the bare bands' conductivity masses, averaged over each edge's carriers at 300 K", "program": "The DFT code and BoltzTraP2 26.3.1"}, "notes": ["A carrier's mass is the harmonic mean over directions.", "The distance to the next band is the least at one k-point, among the states within 0.1 eV of the edge.", "The masses are averaged over magnetic domains.", "The moments are held in their order, which a real crystal may have lost at 300 K. Another order, even of nearly the same energy, can halve or double a heavy mass.", "The remaining notes are on the crystal's structure and ground state.", "r²SCAN leaves the 4f electron of trivalent Ce at the Fermi level, which can make an insulator a metal. A partly filled 4f shell has several states in r²SCAN, and a calculation can end in one that is up to 0.1 eV per atom above the lowest.", "Beside the open 4f shell of trivalent Ce, Eu or Yb, the gap in r²SCAN usually opens at the 4f levels, and was 4 to 8 times too narrow in our tests on five oxides.", "r²SCAN can choose the wrong magnetic order, or give one to a crystal that really has none."], "caution": "Some of these results are doubtful; see the notes after them.", "structure": {"cell": {"a": 3.966, "c": 19.704}, "sites": [["Ce", "6c", 0, 0, 0.2433], ["O", "6c", 0, 0, 0.1207], ["H", "6c", 0, 0, 0.37]], "relaxed_in": "r²SCAN", "starting_structure": "a calculated one, made by putting other elements into a structure from the Materials Project or the Crystallography Open Database and relaxing it with the learned potential PET-OMat"}, "values": {"electron_mass_mₑ": 4.2, "electron_masses_by_direction_mₑ": {"in the ab plane": 4.5, "along c": 3.7}, "electron_density_of_states_mass_mₑ": 8.0, "effective_density_of_conduction_states_at_300_K_per_cm3": 5.6e+20, "distance_to_the_next_conduction_band_of_its_spin_eV": 0.02, "hole_mass_mₑ": 8.4, "hole_masses_by_direction_mₑ": {"in the ab plane": 9.0, "along c": 7.5}, "hole_density_of_states_mass_mₑ": 9.1, "effective_density_of_valence_states_at_300_K_per_cm3": 6.9e+20, "distance_to_the_next_valence_band_of_its_spin_eV": 0.02}, "ground_state": {"method": "r²SCAN", "program": "dft", "energy_above_hull_meV_per_atom": 18, "magnetic_order": "antiferromagnetic", "kind_of_order_is_decided_in_this_method": false}, "notes_on_the_results": {"notes": ["The gap of these bands, 0.38 eV, is well under HSE06's, 2.49, so their edges may be other states than the real ones, or have other shapes.", "The conduction band may be cerium's 4f, which r²SCAN misplaces.", "The magnetic cell is twice as large as the crystal's primitive cell. That folds the bands, so the next band can be the same one, brought from another wavevector.", "The remaining notes are on the crystal's structure and ground state.", "The crystal lies 18 meV per atom above another structure of this formula, one built by analogy with a form of NdOH, in space group P4/nmm.", "The magnetic order is undecided, since the states that were compared may fill their orbitals differently.", "In its magnetic order, a distortion strains the crystal by up to 0.9% and shifts atoms by up to 0.02 Å, which is averaged out in the structure that is given."], "on_the_method": {"known_error": "We have no test on magnets or on bands as narrow as its electrons' and holes', whose masses depend strongly on the functional, and whose real carriers often hop as small polarons."}}, "run_times": {"this_property": ["r²SCAN single point with band energies, 6 runs (12 atoms, 256 k-points, spin-polarised): from 52 s (bands at 74 k-points) to 71 s (bands at 320 k-points) on 16 vCPUs (AMD EPYC), summing to 6.1 min.", "BoltzTraP2, band interpolation and Boltzmann transport (12 atoms, 14 bands, 433 irreducible k-points): 15 s on 4 vCPUs (AMD EPYC).", "Together these used 99 vCPU-minutes."]}}